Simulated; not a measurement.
{"film": "amorphous Ga–Zn oxide (Ga:Zn = 1:5)", "defect": "one H in an oxygen vacancy", "method": "Plane-wave PAW DFT in VASP 6.6.1, with the potentials In_d, Ga_d_GW, Zn, O and H, at 450 eV, in a periodic amorphous cell of about 72 metal atoms, made self-consistent at the one k-point (¼, ¼, ¼). Each run begins with a rough one in PBEsol, which in a charged cell gives a BRMIX warning, as it starts from neutral atoms. Every run is a single point at a structure that r²SCAN relaxed in our DFT code, in a cell that a learned potential had quenched. A defect's structure is a minimum from a search about one site. It needn't be the lowest there, nor its charge the stable one. The cell has one defect for about 100 O, and a uniform background cancels any charge. Its O are matched to the perfect film's by the least movement, which also names any vacant site, and a distance from the defect is from the nearest of that site and its H. r²SCAN and LAK are meta-GGAs, and HSE06 is a screened hybrid. A shift is a core electron's binding energy, as XPS sees it, less its element's mean in the perfect cell. An initial-state shift has no hole, and is that of the depth of r²SCAN's 1s level, for the metals too. A shift with the hole comes from the cost in total energy of taking an electron from one atom's O 1s, In 3d, Ga 2p or Zn 2p shell and out of the cell, while the valence electrons relax, without spin, and the atoms and the other core electrons are held. That cost less the 1s level's depth is set against its mean over eight O, or two atoms of that metal, drawn at random from the perfect cell, and the difference is added to the initial-state shift. A defect's cell is aligned with the perfect one on the levels of the half of the atoms that lie furthest from the defect. The atoms described are any hydroxyl's O, the nearest metal to any H on metal and, where electrons are trapped, the nearby metal or pair of metals whose spheres gain most s electrons in r²SCAN. Beside an H, those must also match the metals that hold the electrons in our DFT code. If that leaves no O or no metal, the most changed one is added, which is that within 4 Å whose 1s level the defect moves most, up or down. In, Ga and Zn count as bonded to O within 2.65, 2.35 and 2.5 Å, and to H within 2.45, 2.2 and 2.25, and H to O within 1.3.", "film's_making": "The film is modelled by 7 cubic, periodic and stoichiometric cells of 150 atoms, with no surface and no hydrogen of their own. A learned potential cooled each from a melt, at 30 K/ps from 1,900 to 700 K, at no pressure. Most compositions were cooled more slowly, but those like this one then tend to crystallise. 1 more of this film's cells was dropped for beginning to crystallise. r²SCAN relaxed the cells to zero pressure, though a cube keeps a shear stress of about 1 GPa, and aged them: it put a vacancy (neutral, and +2) or a proton at each O, or a hydride beside each metal atom, relaxed, undid that and relaxed again, and kept any form that was over 0.04 eV lower with no O–O or metal–metal bond. A wider search can still find lower ones. A sputtered or ALD film isn't made so, and its structure may differ.", "known_errors": "An initial-state shift can have the wrong sign beside a defect: in our first 450 or so defects, r²SCAN's hole added 0.4 to 1.0 eV at a hydroxyl, and took 0.3 to 1.0 eV from a metal with trapped electrons, 0.2 ± 0.1 from a hydride's metal and 0.1 ± 0.2 from an O beside a vacancy. Beside a charged defect that was alone, with no free carriers, the shifts would be roughly 0.2 eV higher for each positive charge and lower for each negative one, which can be 100% of them, and that isn't added. The few drawn atoms leave the zero of the shifts with a hole unsure by about 0.04 eV, or 8% of a shift of 0.5 eV. In five defects' cells, a cutoff of 600 eV or four k-points moved r²SCAN's shifts by at most 0.01 eV, or 2% of their mean size. Between gases, such shifts were within about 5% of those of PySCF with all electrons, though each metal had only two or three gases. No larger cell was tried, and no second code has repeated a film.", "lab_check": "Against hydroxyls' measured O 1s shifts in eight crystalline hydroxides and oxyhydroxides, r²SCAN's were 14% (0.16 eV) off on average, mostly too small, which passes our bar of 25%. LAK's and HSE06's were 12% off. In amorphous InGaZnO₄, ZnGa₂O₄ and ZnAl₂O₄, seven separations of O 1s from a metal's line, less the same in that metal's own oxide, were 92% (0.23 eV) off in r²SCAN, which misses that bar, though the sources themselves scatter by 0.1 to 0.3 eV. The shifts of metal–metal bonds in GaSe and InSe had the right sign and were 33% too small, but are too few for a test. No shift at a vacancy or a hydride was checked.", "series": "XPS shifts: single H atoms in oxygen vacancies in amorphous Ga–Zn oxide (Ga:Zn = 1:5)", "cell": {"name": "cell 6, site 91", "atoms_with_no_defect": "Ga12 Zn60 O78", "side_Å": 12.24, "film's_density_g/cm³": 5.27}, "charge": "+1", "hydrogen_is": "H on metal", "metals_about_the_vacant_site_in_the_perfect_film": "GaZn2", "atoms_within_4_Å_of_the_defect_or_described_below,_by_their_numbers_in_this_cell,_xyz_in_Å": "the vacant site: 0.33 -0.39 0.67; H 149: 0.00 0.00 0.00; Zn 44: 1.26 -0.72 -0.74; Zn 41: -1.43 -0.85 0.24; Ga 7: 1.90 -1.21 2.34; O 91: 2.70 -1.01 0.70; O 134: -1.75 -0.45 2.22; O 110: 1.30 0.37 3.09; O 87: 0.71 -2.60 2.22; Zn 49: -0.57 1.07 2.82; Zn 19: 0.25 -3.21 0.29; O 131: -2.34 -0.51 -1.56; O 114: 1.93 0.24 -2.24; O 89: 1.54 -2.65 -1.04; O 127: -1.66 -2.76 0.33; Zn 36: 0.65 1.68 -2.55; O 108: 0.13 2.58 1.85; Zn 66: -0.91 -2.00 3.16; Zn 37: -2.64 1.51 -1.12; O 111: -1.14 2.41 -2.05; O 78: -2.74 1.77 0.85; Zn 65: 1.34 3.54 0.66; Zn 60: 4.11 0.26 1.09; O 98: -0.29 0.42 -3.83; Ga 5: -1.80 -0.52 -3.39; Zn 29: -1.64 3.29 1.39; Zn 16: 3.53 -2.39 -0.54; Zn 67: 2.08 2.37 2.95", "atoms": [{"line": "O 1s of atom 91", "is": "the most changed O within 4 Å", "neighbours_(and_how_many_O_each_metal_has)": "Ga at 1.83 Å (4 O), Zn at 1.93 Å (4 O), Zn at 2.03 Å (4 O), Zn at 2.06 Å (3 O)", "from_the_defect_Å": 2.45, "in_the_perfect_film": "Ga at 1.85 Å (5 O), Zn at 1.89 Å (4 O), Zn at 1.97 Å (4 O), Zn at 2.14 Å (4 O)", "moved_from_there_Å": 0.22, "initial-state_shift_in_r²SCAN_eV": 0.77, "of_which_the_change_from_the_perfect_film_eV": 0.65, "shift_with_the_hole_eV": {"r²SCAN": 0.93, "LAK": 0.94, "HSE06": 0.96}}, {"line": "Zn 2p of atom 44", "is": "the nearest metal to an H on metal", "neighbours": "O at 1.90, 1.97 and 2.06 Å; H at 1.63 Å; nearest metal Zn at 2.83 Å", "from_the_defect_Å": 1.63, "in_the_perfect_film": "O at 1.87, 1.88, 2.01 and 2.14 Å; nearest metal Zn at 2.76 Å", "moved_from_there_Å": 0.2, "initial-state_shift_in_r²SCAN_eV": 0.89, "of_which_the_change_from_the_perfect_film_eV": 0.85, "shift_with_the_hole_eV": {"r²SCAN": 0.5, "LAK": 0.48, "HSE06": 0.48}}], "other_atoms_within_4_Å": {"columns": "the atom (and its neighbours), its distance from the defect in Å, its initial-state shift in r²SCAN, and the change in that from the perfect film, in eV", "rows": ["Zn 41 (3 O and 1 H, was 4 O) 1.68 0.93 0.81", "Ga 7 (4 O, was 5 O) 2.44 0.55 0.47", "O 134 (Zn4, was Zn5) 2.60 0.38 0.20", "O 110 (GaZn3) 2.71 0.11 0.28", "O 87 (GaZn3) 2.72 0.53 0.36", "Zn 49 (4 O) 2.75 -0.13 0.18", "Zn 19 (4 O) 2.84 0.08 0.18", "O 131 (GaZn3) 2.86 0.58 0.01", "O 114 (Zn4) 2.96 0.06 -0.11", "O 89 (Zn4) 3.08 0.22 0.24", "O 127 (Zn4) 3.11 0.08 0.15", "Zn 36 (4 O) 3.12 -0.01 -0.04", "O 108 (Zn4, was Zn5) 3.18 -0.39 0.10", "Zn 66 (4 O) 3.22 -0.07 0.07", "Zn 37 (4 O) 3.24 0.11 0.04", "O 111 (GaZn3) 3.36 0.52 0.03", "O 78 (Zn4) 3.37 -0.28 0.01", "Zn 65 (4 O) 3.84 -0.33 -0.04", "Zn 60 (4 O) 3.86 -0.08 0.14", "O 98 (GaZn3) 3.86 -0.46 -0.01", "Ga 5 (4 O) 3.87 0.00 -0.03", "Zn 29 (4 O) 3.93 0.05 0.01", "Zn 16 (4 O) 3.96 0.66 0.22", "Zn 67 (5 O) 3.99 0.16 0.11"]}, "initial-state_shifts_in_r²SCAN_of_the_cell's_77_O": {"mean_change_from_the_perfect_film_of_the_12_within_4_Å_eV": 0.16, "greatest_eV": {"here": 0.98, "at_the_same_sites_in_the_perfect_film": 0.97}, "number_over_+0.8_eV": {"here": 2, "at_the_same_sites_in_the_perfect_film": 1}}, "rough_addition_to_the_shifts_beside_the_defect_if_it_were_alone,_with_no_background_or_free_carriers,_as_a_point_charge_in_the_film's_calculated_static_permittivity_eV": 0.25, "mean_seconds_for_one_hole_on_16_vCPUs,_with_the_last_two_starting_from_r²SCAN's_orbitals": {"the start in PBEsol": 194, "r²SCAN": 184, "LAK": 318, "HSE06": 1948}, "run_times": ["r²SCAN ground state, with core levels and field gradients, in VASP, 2 runs (150 atoms): 393 to 452 s each on 16 vCPUs (AMD EPYC).", "single points with a core hole in r²SCAN, then LAK, then HSE06, in VASP, 2 runs (150 atoms): 2,617 to 2,674 s each on 16 vCPUs (AMD EPYC, Intel Xeon).", "LAK ground state, with core levels and field gradients, in VASP (150 atoms): 315 s on 16 vCPUs (AMD EPYC).", "HSE06 ground state, with core levels and field gradients, in VASP (150 atoms): 1,824 s on 16 vCPUs (Intel Xeon)."]}